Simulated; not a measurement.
{"formula": "LuAg2", "space_group": "I4/mmm", "property": "relaxed structure and formation energy", "method": {"name": "r²SCAN", "program": "dft", "known_error": "On alloys and other crystals with few anions or none in our tests, it missed measured formation enthalpies by 0.05 eV per atom and volumes by 1.5% on average. Its competing phases and elements may have used one too. Put on one zero, their energies agreed within 0.13 meV per atom in nine of ten, but about one magnetic run in fifty ended in another state."}, "notes": ["A learned potential took the relaxation's first steps, and DFT finished it. No distortion of lower symmetry was looked for, except any that an order of spins or orbitals brings, so the crystal may be unstable against one.", "The hull is built from a list of measured and predicted phases of these elements, in the same method. Most of those were relaxed by a learned potential and then loosely by DFT, which in a few left the potential's cell as it was.", "In our tests the cohesive energies of 22 transition metals missed by 0.4 eV per atom on average, and a compound carries its elements' errors in proportion.", "The states at the Fermi level are averaged over about 0.1 eV.", "The formation energy is relative to hcp Lu (ferromagnetic in r²SCAN, unlike the real metal; the moments lower it by about 25 meV per atom) and fcc Ag."], "values": {"formation_energy_eV_per_atom": -0.312, "energy_above_hull_meV_per_atom": 0, "cohesive_energy_eV_per_atom": 3.67, "band_gap_eV": 0.0, "states_at_fermi_level_per_eV_per_atom": 0.32, "unenhanced_sommerfeld_coefficient_mJ_per_K2_per_mol_of_atoms": 0.76, "density_g_per_cm3": 10.78, "volume_Å3_per_atom": 20.06, "magnetic_order": "none", "dimensions_of_bonding": 3, "is_polar": false, "nearest_neighbours_Å": {"Ag–Ag": 2.96, "Lu–Ag": 3.0}, "neighbours": {"Lu": "10 Ag (8 at 3.00 and 2 at 3.01 Å) and 4 Lu at 3.63 Å", "Ag": "5 Ag (4 at 2.96 and 1 at 3.08 Å) and 5 Lu (4 at 3.00 and 1 at 3.01 Å)"}, "lowest_mixture_of_other_formulas": [{"formula": "LuAg3", "space_group": "Pmmn", "share_of_atoms": 0.667, "formation_energy_eV_per_atom": -0.232, "structure_is_by_analogy": true}, {"formula": "LuAg", "space_group": "Pm-3m", "share_of_atoms": 0.333, "formation_energy_eV_per_atom": -0.31, "structure_is_by_analogy": true}], "energy_above_that_mixture_meV_per_atom": -53}, "structure": {"cell": {"a": 3.634, "c": 9.112}, "sites": [["Lu", "2a", 0, 0, 0], ["Ag", "4e", 0, 0, 0.3307]], "relaxed_in": "r²SCAN", "before_relaxation": {"source": "a calculated one from the Materials Project", "space_group": "I4/mmm", "cell": {"a": 3.638, "c": 9.055}, "sites": [["Lu", "2a", 0, 0, 0], ["Ag", "4e", 0, 0, 0.3316]]}}, "notes_on_the_results": {"notes": ["Learned potentials relaxed some other structures of this formula and put them higher, and DFT didn't calculate them. The nearest are in space groups Imma and P6/mmm, and are estimated to lie about 100 and 110 meV per atom higher.", "The relaxed crystal is itself among the listed phases, one from the Materials Project, and the Materials Project or the COD lists a sample in its space group.", "No lower state came from starting with parallel spins."]}, "run_times": {"relaxation_and_ground_state": ["r²SCAN single point, 4 runs (3 atoms): from 5 s (512 k-points, light settings) to 8 s (147 k-points, spin-polarised) on 4 vCPUs (AMD EPYC), summing to 27 s.", "r²SCAN relaxation (3 atoms, 600 k-points, 4 steps): 9 s on 4 vCPUs (AMD EPYC).", "r²SCAN relaxation (3 atoms, 3,888 k-points, 5 steps): 12 s on 16 vCPUs (AMD EPYC).", "r²SCAN single point with band energies (3 atoms, 864 k-points, bands at 336 k-points): 15 s on 4 vCPUs (AMD EPYC).", "Together these used 6.6 vCPU-minutes."]}}